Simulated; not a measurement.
{"formula": "Bi3SnO7", "space_group": "C222_1", "property": "Mössbauer parameters", "of": {"nucleus": "119Sn"}, "method": {"name": "r²SCAN", "program": "dft", "known_error": "In our tests its isomer shifts missed 27 measured ones by 0.12 mm/s on average, and its splittings were typically a quarter off, and too large for tin(II)."}, "notes": ["The parameters are for atoms at rest. Velocities are for the γ ray of 23.87 keV. The splitting has the sign of eQVzz, for the excited level's tabulated quadrupole moment Q of −132 mb (Stone, IAEA, INDC(NDS)-0833, 2021).", "The hyperfine field rests on the calculated magnetic order, leaves out its orbital and dipolar parts, and isn't given as a value. At Sb in Pd₂MnSb it was 15% too large (Phys. Rev. C 13, OSTI 7362589).", "The isomer shift is against CaSnO₃ or SnO₂, from the density at the nucleus by a straight line that is fitted to the measured shifts of 27 sites. How well it ranks similar crystals hasn't been tested.", "Spin–orbit coupling is left out, which can move the gradients at and beside Bi and Sn. In our tests it moved some heavy elements' by next to nothing, and Bi's in Bi₂Se₃ by over half.", "The gradients are those of the magnetic state, whose order, uneven filling of the orbitals or slight distortion can give a site a gradient or an asymmetry that the structure's symmetry forbids.", "Where the asymmetry is near 1, the signs and Vzz's axis say little.", "The remaining notes are on the crystal's structure and ground state.", "The ground state's band edges weren't searched for again with spin–orbit coupling, so its gap with that may be too wide. The ground state's two gaps alone don't show whether spin–orbit coupling has inverted the bands.", "r²SCAN can choose the wrong magnetic order, or give one to a crystal that really has none."], "caution": "The crystal's structure or ground state is in some doubt; see the notes after the results.", "structure": {"cell": {"a": 7.804, "b": 10.764, "c": 7.667}, "sites": [["Bi", "4a", 0.0431, 0, 0], ["Bi", "8c", 0.2349, 0.2626, 0.7617], ["Sn", "4a", 0.5036, 0, 0], ["O", "4b", 0, 0.1378, 0.25], ["O", "4b", 0, 0.5693, 0.25], ["O", "4b", 0, 0.8548, 0.25], ["O", "8c", 0.1804, 0.3633, 0.0435], ["O", "8c", 0.2105, 0.3835, 0.4583]], "relaxed_in": "r²SCAN", "starting_structure": "a calculated one from the Alexandria database"}, "values": {"sites": {"Sn": {"isomer_shift_mm_per_s": 0.15, "quadrupole_splitting_mm_per_s": -0.29, "Vzz_1e21_V_per_m2": 3.2, "asymmetry": 0.83, "Vzz_axis": "at 54° to its shortest bond (to O)", "contact_hyperfine_field_T": null}}}, "ground_state": {"method": "r²SCAN", "program": "dft", "energy_above_hull_meV_per_atom": 67, "magnetic_order": "antiferromagnetic"}, "notes_on_the_results": {"notes": ["At Sn the calculation gives a contact hyperfine field of zero.", "By Löwdin's projections, Sn's valence shell holds 0.85 s and 1.49 p electrons, of which the p orbital along the axis of Vzz holds 0.48 electrons, and the two across it 0.51 each on average. These counts move charge from anions to cations, so they compare only between sites with like neighbours, and to about 0.03 electron. In our tests an imbalance of under 0.2 electron followed the gradient poorly. In a few test crystals an s electron was worth about +3.6 mm/s of shift, and a p electron −0.4.", "The remaining notes are on the crystal's structure and ground state.", "In r²SCAN, a gap as narrow as this crystal's is often half the real one, or less.", "By the formula's charges, its Bi has a partly filled s shell, so in the real crystal those ions may split into two valences, and have no moments. In our tests the lowest forms of BaBiO₃, SrBiO₃ and BiO₂ had two Bi sites and no moments."]}, "run_times": {"this_property": ["r²SCAN single point with electric field gradients (44 atoms, 150 k-points, spin-polarised): 2.3 min on 16 vCPUs (AMD EPYC).", "r²SCAN single point (44 atoms, 150 k-points, spin-polarised): 3.6 min on 16 vCPUs (Intel Xeon).", "Together these used 95 vCPU-minutes."]}}